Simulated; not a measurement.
{"material": "amorphous Si₀.₉B₀.₁O₁.₄₂N₀.₃₅ on GaN", "family": "amorphous insulators on GaN and silicon carbide", "design": {"channel": "GaN", "host": "Si", "guest": "B", "share": 0.1, "nitrogen": 0.2}, "what": "one periodic stack of amorphous Si₀.₉B₀.₁O₁.₄₂N₀.₃₅ and GaN(0001), with two interfaces", "formula": "Ga120B5H18N139O76Si44", "method": "Quenched from the melt with the learned potential PET-MAD, and partly relaxed in r²SCAN with the channel's inner planes held. The barriers use this stack's line-up, HSE06 edges for the channel, and dielectric-dependent PBE0 edges for the vibrating glass. The channel is two mirrored halves, whose backs are capped with hydrogen and face each other across a gap.", "check_against_measurements": {"summary": "Barriers for holes were compared with 18 photoemission values from three groups, mostly of simple oxides on GaN. A change of insulator within one group's values was 0.63 eV off, against 1.03 eV for predicting no change, but among the metal oxides alone it was hardly better than predicting no change. Barriers for electrons failed the same check (1.6 eV off, no better than no change), and oxynitrides, the interface's own dipole and the other properties are unchecked.", "properties": {"barrier for holes": {"bar": "missed, with an error in a change of 0.63 eV, where 0.5 was allowed and predicting no change gives 1.03", "least_change_taken_as_resolved": "0.65 eV"}}, "failed": {"barrier for electrons": "an error in a change of 1.63 eV, against a bar of 0.50 and 1.60 for predicting no change"}}, "known_limit": "Against 12 measured cases on GaN and SiC, ten of this method's conduction edges were within about 0.8 eV, as often high as low. MgO's was about 3 eV too low, and that of an oxide of Al and Ti 1.5 eV too high. So a change in the barrier for electrons between insulators was no better than predicting none.", "caveats": ["By our own rule, a cell is partly crystallised if its cations' strongest Bragg peak is over half a perfect crystal's. Glassy ones have 0.15 to 0.4 of it, and some lie between.", "The hybrid's gaps of these glasses can miss those of real films by about 2 eV either way. Silica's is 9.9 eV against a measured 8.9 (Afanas'ev and Stesmans, 2000), and MgO's barriers on GaN are 2.3 eV for holes and 0.1 for electrons, against a measured 1.2 and 2.8 (Supardan and colleagues, 2019)."], "against_photoemission": "This very pair wasn't compared. In the check's SiO₂ on GaN, the barrier for holes is within 0.1 eV of the median of 2 series of measurements (whose values span 1.2 eV). Nitrogen moves the valence edge, and this design may miss by another amount.", "quench_ps": 13.8, "partly_crystallised": false, "strongest_bragg_peak_of_the_cations": 0.16, "barriers_ev": {"electrons": 3.781, "holes": 0.865}, "r2scan_gap_at_one_k_point_ev": 0.941, "largest_force_left_ev_angstrom": 0.059, "structure_from_learned_potential": {"lattice_angstrom": [[9.567, 5.524, 0.0], [-9.567, 5.524, 0.0], [0.0, 0.0, 47.877]], "sites_fractional": [["Ga", 0.0012, 0.5011, 0.5876], ["Ga", 0.1586, 0.8287, 0.5845], ["Ga", 0.0041, 0.0077, 0.586], ["Ga", 0.1683, 0.341, 0.5835], ["Ga", 0.3352, 0.6683, 0.5848], ["Ga", 0.3335, 0.1655, 0.5813], ["Ga", 0.5068, 0.5015, 0.5869], ["Ga", 0.6599, 0.8223, 0.5884], ["Ga", 0.4967, 0.9917, 0.5874], ["Ga", 0.671, 0.334, 0.5878], ["Ga", 0.8395, 0.6691, 0.5866], ["Ga", 0.8323, 0.1675, 0.5836], ["N", 0.1649, 0.6673, 0.5722], ["N", 0.3303, 0.9967, 0.5735], ["N", 0.1716, 0.174, 0.5715], ["N", 0.3405, 0.5016, 0.5724], ["N", 0.5014, 0.8315, 0.5716], ["N", 0.5024, 0.3312, 0.5737], ["N", 0.6731, 0.6665, 0.5727], ["N", 0.8299, 0.9954, 0.5743], ["N", 0.659, 0.1615, 0.5729], ["N", 0.8357, 0.5016, 0.5729], ["N", 0.0009, 0.8405, 0.5722], ["N", 0.0023, 0.3371, 0.5707], ["Ga", 0.1658, 0.6657, 0.5316], ["Ga", 0.3336, 0.9984, 0.5315], ["Ga", 0.1663, 0.1675, 0.5307], ["Ga", 0.335, 0.5005, 0.5317], ["Ga", 0.5009, 0.8334, 0.5317], ["Ga", 0.5022, 0.3346, 0.5319], ["Ga", 0.6681, 0.6676, 0.5322], ["Ga", 0.8319, 0.9982, 0.5326], ["Ga", 0.6648, 0.1659, 0.5322], ["Ga", 0.8341, 0.5004, 0.5324], ["Ga", 0.9994, 0.8339, 0.5316], ["Ga", 0.0002, 0.3346, 0.531], ["N", 0.0, 0.5, 0.5184], ["N", 0.1667, 0.8333, 0.5184], ["N", 0.0, 0.0, 0.5184], ["N", 0.1667, 0.3333, 0.5184], ["N", 0.3333, 0.6667, 0.5184], ["N", 0.3333, 0.1667, 0.5184], ["N", 0.5, 0.5, 0.5184], ["N", 0.6667, 0.8333, 0.5184], ["N", 0.5, 0.0, 0.5184], ["N", 0.6667, 0.3333, 0.5184], ["N", 0.8333, 0.6667, 0.5184], ["N", 0.8333, 0.1667, 0.5184], ["Ga", 0.0, 0.5, 0.4775], ["Ga", 0.1667, 0.8333, 0.4775], ["Ga", 0.0, 0.0, 0.4775], ["Ga", 0.1667, 0.3333, 0.4775], ["Ga", 0.3333, 0.6667, 0.4775], ["Ga", 0.3333, 0.1667, 0.4775], ["Ga", 0.5, 0.5, 0.4775], ["Ga", 0.6667, 0.8333, 0.4775], ["Ga", 0.5, 0.0, 0.4775], ["Ga", 0.6667, 0.3333, 0.4775], ["Ga", 0.8333, 0.6667, 0.4775], ["Ga", 0.8333, 0.1667, 0.4775], ["N", 0.1667, 0.6667, 0.4642], ["N", 0.3333, 1.0, 0.4642], ["N", 0.1667, 0.1667, 0.4642], ["N", 0.3333, 0.5, 0.4642], ["N", 0.5, 0.8333, 0.4642], ["N", 0.5, 0.3333, 0.4642], ["N", 0.6667, 0.6667, 0.4642], ["N", 0.8333, 1.0, 0.4642], ["N", 0.6667, 0.1667, 0.4642], ["N", 0.8333, 0.5, 0.4642], ["N", 0.0, 0.8333, 0.4642], ["N", 1.0, 0.3333, 0.4642], ["Ga", 0.1667, 0.6667, 0.4233], ["Ga", 0.3333, 1.0, 0.4233], ["Ga", 0.1667, 0.1667, 0.4233], ["Ga", 0.3333, 0.5, 0.4233], ["Ga", 0.5, 0.8333, 0.4233], ["Ga", 0.5, 0.3333, 0.4233], ["Ga", 0.6667, 0.6667, 0.4233], ["Ga", 0.8333, 1.0, 0.4233], ["Ga", 0.6667, 0.1667, 0.4233], ["Ga", 0.8333, 0.5, 0.4233], ["Ga", 0.0, 0.8333, 0.4233], ["Ga", 1.0, 0.3333, 0.4233], ["N", 0.0, 0.5, 0.4099], ["N", 0.1667, 0.8333, 0.4099], ["N", 0.0, 0.0, 0.4099], ["N", 0.1667, 0.3333, 0.4099], ["N", 0.3333, 0.6667, 0.4099], ["N", 0.3333, 0.1667, 0.4099], ["N", 0.5, 0.5, 0.4099], ["N", 0.6667, 0.8333, 0.4099], ["N", 0.5, 0.0, 0.4099], ["N", 0.6667, 0.3333, 0.4099], ["N", 0.8333, 0.6667, 0.4099], ["N", 0.8333, 0.1667, 0.4099], ["Ga", 0.0, 0.5, 0.369], ["Ga", 0.1667, 0.8333, 0.369], ["Ga", 0.0, 0.0, 0.369], ["Ga", 0.1667, 0.3333, 0.369], ["Ga", 0.3333, 0.6667, 0.369], ["Ga", 0.3333, 0.1667, 0.369], ["Ga", 0.5, 0.5, 0.369], ["Ga", 0.6667, 0.8333, 0.369], ["Ga", 0.5, 0.0, 0.369], ["Ga", 0.6667, 0.3333, 0.369], ["Ga", 0.8333, 0.6667, 0.369], ["Ga", 0.8333, 0.1667, 0.369], ["N", 0.1667, 0.6667, 0.3557], ["N", 0.3333, 1.0, 0.3557], ["N", 0.1667, 0.1667, 0.3557], ["N", 0.3333, 0.5, 0.3557], ["N", 0.5, 0.8333, 0.3557], ["N", 0.5, 0.3333, 0.3557], ["N", 0.6667, 0.6667, 0.3557], ["N", 0.8333, 1.0, 0.3557], ["N", 0.6667, 0.1667, 0.3557], ["N", 0.8333, 0.5, 0.3557], ["N", 0.0, 0.8333, 0.3557], ["N", 1.0, 0.3333, 0.3557], ["H", 0.3333, 1.0, 0.3344], ["H", 0.1667, 0.1667, 0.3344], ["H", 0.3333, 0.5, 0.3344], ["H", 0.5, 0.8333, 0.3344], ["H", 0.6667, 0.6667, 0.3344], ["H", 0.6667, 0.1667, 0.3344], ["H", 0.8333, 0.5, 0.3344], ["H", 0.0, 0.8333, 0.3344], ["H", 1.0, 0.3333, 0.3344], ["Ga", 0.9915, 0.503, 0.0033], ["Ga", 0.1663, 0.8315, 0.0001], ["Ga", 0.0047, 0.0004, 0.9995], ["Ga", 0.162, 0.3275, 0.9995], ["Ga", 0.3258, 0.6578, 0.0043], ["Ga", 0.335, 0.158, 0.9988], ["Ga", 0.4989, 0.5038, 0.9993], ["Ga", 0.6696, 0.8277, 0.0015], ["Ga", 0.4967, 0.9951, 0.0053], ["Ga", 0.6649, 0.3369, 0.9988], ["Ga", 0.8343, 0.663, 0.9963], ["Ga", 0.8323, 0.1658, 0.0024], ["N", 0.1666, 0.666, 0.0152], ["N", 0.3309, 0.9948, 0.0154], ["N", 0.1719, 0.1658, 0.0133], ["N", 0.3269, 0.4931, 0.0136], ["N", 0.499, 0.8249, 0.0136], ["N", 0.4952, 0.3326, 0.0113], ["N", 0.6675, 0.6637, 0.0138], ["N", 0.8342, 0.9987, 0.0134], ["N", 0.6638, 0.1672, 0.0133], ["N", 0.8225, 0.4977, 0.0152], ["N", 0.9983, 0.8301, 0.0122], ["N", 0.9968, 0.3349, 0.013], ["Ga", 0.1666, 0.6675, 0.0555], ["Ga", 0.3315, 0.9995, 0.0554], ["Ga", 0.1679, 0.1664, 0.0539], ["Ga", 0.3327, 0.4979, 0.0547], ["Ga", 0.5005, 0.8317, 0.0553], ["Ga", 0.4994, 0.3332, 0.0532], ["Ga", 0.6676, 0.6655, 0.0541], ["Ga", 0.8343, 0.9996, 0.0545], ["Ga", 0.6672, 0.1689, 0.0547], ["Ga", 0.8309, 0.5005, 0.0548], ["Ga", 0.9988, 0.8319, 0.0534], ["Ga", 0.0004, 0.334, 0.0544], ["N", 0.0, 0.5, 0.0676], ["N", 0.1667, 0.8333, 0.0676], ["N", 0.0, 0.0, 0.0676], ["N", 0.1667, 0.3333, 0.0676], ["N", 0.3333, 0.6667, 0.0676], ["N", 0.3333, 0.1667, 0.0676], ["N", 0.5, 0.5, 0.0676], ["N", 0.6667, 0.8333, 0.0676], ["N", 0.5, 0.0, 0.0676], ["N", 0.6667, 0.3333, 0.0676], ["N", 0.8333, 0.6667, 0.0676], ["N", 0.8333, 0.1667, 0.0676], ["Ga", 0.0, 0.5, 0.1085], ["Ga", 0.1667, 0.8333, 0.1085], ["Ga", 0.0, 0.0, 0.1085], ["Ga", 0.1667, 0.3333, 0.1085], ["Ga", 0.3333, 0.6667, 0.1085], ["Ga", 0.3333, 0.1667, 0.1085], ["Ga", 0.5, 0.5, 0.1085], ["Ga", 0.6667, 0.8333, 0.1085], ["Ga", 0.5, 0.0, 0.1085], ["Ga", 0.6667, 0.3333, 0.1085], ["Ga", 0.8333, 0.6667, 0.1085], ["Ga", 0.8333, 0.1667, 0.1085], ["N", 0.1667, 0.6667, 0.1219], ["N", 0.3333, 1.0, 0.1219], ["N", 0.1667, 0.1667, 0.1219], ["N", 0.3333, 0.5, 0.1219], ["N", 0.5, 0.8333, 0.1219], ["N", 0.5, 0.3333, 0.1219], ["N", 0.6667, 0.6667, 0.1219], ["N", 0.8333, 1.0, 0.1219], ["N", 0.6667, 0.1667, 0.1219], ["N", 0.8333, 0.5, 0.1219], ["N", 0.0, 0.8333, 0.1219], ["N", 1.0, 0.3333, 0.1219], ["Ga", 0.1667, 0.6667, 0.1627], ["Ga", 0.3333, 1.0, 0.1627], ["Ga", 0.1667, 0.1667, 0.1627], ["Ga", 0.3333, 0.5, 0.1627], ["Ga", 0.5, 0.8333, 0.1627], ["Ga", 0.5, 0.3333, 0.1627], ["Ga", 0.6667, 0.6667, 0.1627], ["Ga", 0.8333, 1.0, 0.1627], ["Ga", 0.6667, 0.1667, 0.1627], ["Ga", 0.8333, 0.5, 0.1627], ["Ga", 0.0, 0.8333, 0.1627], ["Ga", 1.0, 0.3333, 0.1627], ["N", 0.0, 0.5, 0.1761], ["N", 0.1667, 0.8333, 0.1761], ["N", 0.0, 0.0, 0.1761], ["N", 0.1667, 0.3333, 0.1761], ["N", 0.3333, 0.6667, 0.1761], ["N", 0.3333, 0.1667, 0.1761], ["N", 0.5, 0.5, 0.1761], ["N", 0.6667, 0.8333, 0.1761], ["N", 0.5, 0.0, 0.1761], ["N", 0.6667, 0.3333, 0.1761], ["N", 0.8333, 0.6667, 0.1761], ["N", 0.8333, 0.1667, 0.1761], ["Ga", 0.0, 0.5, 0.217], ["Ga", 0.1667, 0.8333, 0.217], ["Ga", 0.0, 0.0, 0.217], ["Ga", 0.1667, 0.3333, 0.217], ["Ga", 0.3333, 0.6667, 0.217], ["Ga", 0.3333, 0.1667, 0.217], ["Ga", 0.5, 0.5, 0.217], ["Ga", 0.6667, 0.8333, 0.217], ["Ga", 0.5, 0.0, 0.217], ["Ga", 0.6667, 0.3333, 0.217], ["Ga", 0.8333, 0.6667, 0.217], ["Ga", 0.8333, 0.1667, 0.217], ["N", 0.1667, 0.6667, 0.2304], ["N", 0.3333, 1.0, 0.2304], ["N", 0.1667, 0.1667, 0.2304], ["N", 0.3333, 0.5, 0.2304], ["N", 0.5, 0.8333, 0.2304], ["N", 0.5, 0.3333, 0.2304], ["N", 0.6667, 0.6667, 0.2304], ["N", 0.8333, 1.0, 0.2304], ["N", 0.6667, 0.1667, 0.2304], ["N", 0.8333, 0.5, 0.2304], ["N", 0.0, 0.8333, 0.2304], ["N", 1.0, 0.3333, 0.2304], ["H", 0.3333, 1.0, 0.2517], ["H", 0.1667, 0.1667, 0.2517], ["H", 0.3333, 0.5, 0.2517], ["H", 0.5, 0.8333, 0.2517], ["H", 0.6667, 0.6667, 0.2517], ["H", 0.6667, 0.1667, 0.2517], ["H", 0.8333, 0.5, 0.2517], ["H", 0.0, 0.8333, 0.2517], ["H", 1.0, 0.3333, 0.2517], ["O", 0.355, 0.2314, 0.884], ["Si", 0.5785, 0.9608, 0.6969], ["Si", 0.1328, 0.954, 0.8013], ["Si", 0.1597, 0.506, 0.6376], ["O", 0.7776, 0.5093, 0.9091], ["O", 0.1087, 0.2334, 0.7875], ["O", 0.0461, 0.6317, 0.9196], ["Si", 0.253, 0.2419, 0.7997], ["Si", 0.5788, 0.6252, 0.6448], ["O", 0.2532, 0.254, 0.6568], ["O", 0.3877, 0.0406, 0.752], ["O", 0.7532, 0.9435, 0.8846], ["O", 0.0759, 0.4944, 0.734], ["O", 0.2135, 0.0428, 0.6847], ["Si", 0.094, 0.0511, 0.8428], ["Si", 0.4796, 0.5503, 0.9318], ["B", 0.5469, 0.2003, 0.694], ["O", 0.2461, 0.1924, 0.9304], ["O", 0.787, 0.1333, 0.9633], ["B", 0.5453, 0.0974, 0.9141], ["Si", 0.9334, 0.586, 0.8949], ["O", 0.1505, 0.3509, 0.6244], ["Si", 0.5457, 0.8686, 0.643], ["O", 0.8436, 0.8344, 0.7101], ["O", 0.2085, 0.5433, 0.6701], ["O", 0.4857, 0.8152, 0.8795], ["N", 0.2058, 0.8316, 0.961], ["O", 0.1981, 0.5791, 0.9564], ["Si", 0.562, 0.4367, 0.7847], ["Si", 0.4016, 0.2541, 0.9159], ["O", 0.6389, 0.713, 0.8565], ["Si", 0.876, 0.9952, 0.7166], ["O", 0.3383, 0.0835, 0.6369], ["Si", 0.6536, 0.0401, 0.794], ["N", 0.9606, 0.1481, 0.9197], ["Si", 0.0974, 0.1691, 0.9432], ["Si", 0.3257, 0.1645, 0.6648], ["O", 0.3014, 0.7101, 0.9178], ["N", 0.2387, 0.2205, 0.8352], ["O", 0.1581, 0.859, 0.7217], ["O", 0.8446, 0.3372, 0.9266], ["O", 0.7127, 0.3489, 0.6249], ["O", 0.5991, 0.3174, 0.7931], ["O", 0.0316, 0.1116, 0.7052], ["Si", 0.2273, 0.5048, 0.7403], ["N", 0.7609, 0.0322, 0.699], ["O", 0.6304, 0.5639, 0.808], ["Si", 0.1008, 0.7831, 0.8542], ["O", 0.2662, 0.8549, 0.6711], ["O", 0.973, 0.1599, 0.6604], ["O", 0.2887, 0.6248, 0.621], ["Si", 0.3698, 0.6308, 0.6833], ["Si", 0.3513, 0.9683, 0.9487], ["Si", 0.148, 0.5792, 0.7957], ["B", 0.9827, 0.5071, 0.7507], ["N", 0.6075, 0.6999, 0.9156], ["N", 0.0302, 0.0388, 0.8733], ["Si", 0.8381, 0.19, 0.9282], ["O", 0.81, 0.0667, 0.7992], ["O", 0.6898, 0.0151, 0.6484], ["B", 0.0011, 0.7601, 0.6408], ["N", 0.4021, 0.9739, 0.9142], ["Si", 0.5481, 0.1021, 0.7425], ["N", 0.2789, 0.582, 0.7733], ["Si", 0.1068, 0.6636, 0.9504], ["N", 0.6615, 0.068, 0.9195], ["O", 0.8256, 0.2798, 0.6679], ["O", 0.3213, 0.5102, 0.9232], ["O", 0.4526, 0.6471, 0.818], ["O", 0.0657, 0.0667, 0.6218], ["O", 0.4504, 0.5619, 0.6676], ["Si", 0.3077, 0.9209, 0.64], ["O", 0.6882, 0.384, 0.9619], ["O", 0.892, 0.7014, 0.6239], ["N", 0.5915, 0.764, 0.6256], ["O", 0.531, 0.9572, 0.7288], ["O", 0.7162, 0.6825, 0.6647], ["O", 0.9546, 0.4826, 0.8731], ["Si", 0.392, 0.2891, 0.8529], ["O", 0.516, 0.2563, 0.844], ["N", 0.9924, 0.7708, 0.6717], ["O", 0.4607, 0.4574, 0.8517], ["O", 0.237, 0.7927, 0.8708], ["Si", 0.3573, 0.8259, 0.8933], ["O", 0.977, 0.5908, 0.9716], ["O", 0.1264, 0.8711, 0.773], ["O", 0.4912, 0.5759, 0.9652], ["Si", 0.2222, 0.9748, 0.7472], ["O", 0.3934, 0.3765, 0.7876], ["O", 0.8554, 0.2146, 0.6195], ["O", 0.9774, 0.7308, 0.8784], ["Si", 0.6318, 0.2655, 0.8223], ["O", 0.1922, 0.3426, 0.7366], ["Si", 0.7508, 0.7804, 0.9381], ["Si", 0.1509, 0.8764, 0.6884], ["Si", 0.9527, 0.4872, 0.8388], ["Si", 0.5487, 0.596, 0.8331], ["O", 0.268, 0.106, 0.792], ["Si", 0.826, 0.7083, 0.6887], ["Si", 0.7123, 0.3709, 0.9294], ["O", 0.0644, 0.4615, 0.8207], ["O", 0.1269, 0.3017, 0.9624], ["Si", 0.104, 0.199, 0.6412], ["N", 0.607, 0.2542, 0.7215], ["O", 0.789, 0.7031, 0.9614], ["O", 0.4765, 0.2551, 0.6797], ["O", 0.5498, 0.5007, 0.6236], ["N", 0.0008, 0.9895, 0.8095], ["O", 0.8471, 0.4518, 0.7437], ["N", 0.0032, 0.4886, 0.6283], ["Si", 0.7068, 0.4361, 0.7302], ["O", 0.0179, 0.6534, 0.8319], ["O", 0.7924, 0.3792, 0.8306], ["Si", 0.6186, 0.7891, 0.8836], ["O", 0.2074, 0.1111, 0.7409], ["O", 0.6574, 0.1318, 0.7673], ["O", 0.4952, 0.9589, 0.9651], ["O", 0.1429, 0.8258, 0.6259], ["N", 0.9393, 0.0585, 0.7512], ["O", 0.7631, 0.5588, 0.7061], ["N", 0.4408, 0.9166, 0.6245], ["O", 0.379, 0.1123, 0.9633], ["Si", 0.1044, 0.1728, 0.7353], ["Si", 0.9539, 0.0796, 0.7868], ["N", 0.1558, 0.931, 0.8361], ["O", 0.5413, 0.0808, 0.6839], ["Si", 0.9125, 0.0032, 0.8963], ["O", 0.4946, 0.4167, 0.9248], ["O", 0.0218, 0.5678, 0.7766], ["O", 0.6157, 0.1114, 0.8199], ["O", 0.883, 0.8794, 0.9194], ["O", 0.3435, 0.6006, 0.7169], ["Si", 0.8181, 0.127, 0.6678], ["B", 0.2728, 0.5938, 0.9319], ["Si", 0.4013, 0.7193, 0.7954], ["N", 0.4855, 0.8101, 0.6772], ["Si", 0.8455, 0.3387, 0.6355], ["O", 0.5344, 0.8747, 0.7896], ["O", 0.0325, 0.0294, 0.9624], ["N", 0.5549, 0.2298, 0.9166], ["Si", 0.643, 0.9901, 0.9509], ["O", 0.682, 0.8689, 0.9593], ["O", 0.6204, 0.4774, 0.753], ["O", 0.2694, 0.7285, 0.8094]]}, "structure_after_r2scan": {"lattice_angstrom": [[9.567, 5.524, 0.0], [-9.567, 5.524, 0.0], [0.0, 0.0, 47.877]], "sites_fractional": [["Ga", 0.001, 0.5017, 0.5877], ["Ga", 0.1585, 0.8297, 0.5847], ["Ga", 0.003, 0.0089, 0.5864], ["Ga", 0.1687, 0.3419, 0.5839], ["Ga", 0.3351, 0.6694, 0.5849], ["Ga", 0.3342, 0.1659, 0.5824], ["Ga", 0.5069, 0.5025, 0.5869], ["Ga", 0.6595, 0.8229, 0.5884], ["Ga", 0.4973, 0.9928, 0.5874], ["Ga", 0.6711, 0.3352, 0.5876], ["Ga", 0.8396, 0.67, 0.5868], ["Ga", 0.8326, 0.1692, 0.5838], ["N", 0.1644, 0.6681, 0.5722], ["N", 0.3303, 0.9972, 0.5734], ["N", 0.1722, 0.1746, 0.5721], ["N", 0.3403, 0.5025, 0.5725], ["N", 0.5012, 0.8323, 0.5716], ["N", 0.5023, 0.3319, 0.5737], ["N", 0.6732, 0.6674, 0.5727], ["N", 0.8296, 0.9969, 0.5742], ["N", 0.6594, 0.1628, 0.5727], ["N", 0.8365, 0.5029, 0.5728], ["N", 0.0012, 0.8423, 0.5723], ["N", 0.0031, 0.338, 0.5709], ["Ga", 0.1656, 0.6658, 0.5318], ["Ga", 0.3335, 0.9986, 0.5318], ["Ga", 0.1667, 0.1677, 0.5312], ["Ga", 0.3349, 0.5006, 0.5319], ["Ga", 0.5008, 0.8334, 0.5318], ["Ga", 0.5018, 0.3344, 0.5321], ["Ga", 0.6683, 0.6677, 0.5323], ["Ga", 0.8318, 0.9984, 0.5327], ["Ga", 0.6649, 0.166, 0.5322], ["Ga", 0.8344, 0.5007, 0.5324], ["Ga", 0.9995, 0.8342, 0.5318], ["Ga", 0.0004, 0.3348, 0.5312], ["N", 0.0, 0.5, 0.5184], ["N", 0.1667, 0.8333, 0.5184], ["N", 0.0, 0.0, 0.5184], ["N", 0.1667, 0.3333, 0.5184], ["N", 0.3333, 0.6667, 0.5184], ["N", 0.3333, 0.1667, 0.5184], ["N", 0.5, 0.5, 0.5184], ["N", 0.6667, 0.8333, 0.5184], ["N", 0.5, 0.0, 0.5184], ["N", 0.6667, 0.3333, 0.5184], ["N", 0.8333, 0.6667, 0.5184], ["N", 0.8333, 0.1667, 0.5184], ["Ga", 0.0, 0.5, 0.4775], ["Ga", 0.1667, 0.8333, 0.4775], ["Ga", 0.0, 0.0, 0.4775], ["Ga", 0.1667, 0.3333, 0.4775], ["Ga", 0.3333, 0.6667, 0.4775], ["Ga", 0.3333, 0.1667, 0.4775], ["Ga", 0.5, 0.5, 0.4775], ["Ga", 0.6667, 0.8333, 0.4775], ["Ga", 0.5, 0.0, 0.4775], ["Ga", 0.6667, 0.3333, 0.4775], ["Ga", 0.8333, 0.6667, 0.4775], ["Ga", 0.8333, 0.1667, 0.4775], ["N", 0.1667, 0.6667, 0.4642], ["N", 0.3333, 1.0, 0.4642], ["N", 0.1667, 0.1667, 0.4642], ["N", 0.3333, 0.5, 0.4642], ["N", 0.5, 0.8333, 0.4642], ["N", 0.5, 0.3333, 0.4642], ["N", 0.6667, 0.6667, 0.4642], ["N", 0.8333, 1.0, 0.4642], ["N", 0.6667, 0.1667, 0.4642], ["N", 0.8333, 0.5, 0.4642], ["N", 0.0, 0.8333, 0.4642], ["N", 1.0, 0.3333, 0.4642], ["Ga", 0.1667, 0.6667, 0.4233], ["Ga", 0.3333, 1.0, 0.4233], ["Ga", 0.1667, 0.1667, 0.4233], ["Ga", 0.3333, 0.5, 0.4233], ["Ga", 0.5, 0.8333, 0.4233], ["Ga", 0.5, 0.3333, 0.4233], ["Ga", 0.6667, 0.6667, 0.4233], ["Ga", 0.8333, 1.0, 0.4233], ["Ga", 0.6667, 0.1667, 0.4233], ["Ga", 0.8333, 0.5, 0.4233], ["Ga", 0.0, 0.8333, 0.4233], ["Ga", 1.0, 0.3333, 0.4233], ["N", 0.0, 0.5, 0.4099], ["N", 0.1667, 0.8333, 0.4099], ["N", 0.0, 0.0, 0.4099], ["N", 0.1667, 0.3333, 0.4099], ["N", 0.3333, 0.6667, 0.4099], ["N", 0.3333, 0.1667, 0.4099], ["N", 0.5, 0.5, 0.4099], ["N", 0.6667, 0.8333, 0.4099], ["N", 0.5, 0.0, 0.4099], ["N", 0.6667, 0.3333, 0.4099], ["N", 0.8333, 0.6667, 0.4099], ["N", 0.8333, 0.1667, 0.4099], ["Ga", 0.0, 0.5, 0.369], ["Ga", 0.1667, 0.8333, 0.369], ["Ga", 0.0, 0.0, 0.369], ["Ga", 0.1667, 0.3333, 0.369], ["Ga", 0.3333, 0.6667, 0.369], ["Ga", 0.3333, 0.1667, 0.369], ["Ga", 0.5, 0.5, 0.369], ["Ga", 0.6667, 0.8333, 0.369], ["Ga", 0.5, 0.0, 0.369], ["Ga", 0.6667, 0.3333, 0.369], ["Ga", 0.8333, 0.6667, 0.369], ["Ga", 0.8333, 0.1667, 0.369], ["N", 0.1667, 0.6667, 0.3557], ["N", 0.3333, 1.0, 0.3557], ["N", 0.1667, 0.1667, 0.3557], ["N", 0.3333, 0.5, 0.3557], ["N", 0.5, 0.8333, 0.3557], ["N", 0.5, 0.3333, 0.3557], ["N", 0.6667, 0.6667, 0.3557], ["N", 0.8333, 1.0, 0.3557], ["N", 0.6667, 0.1667, 0.3557], ["N", 0.8333, 0.5, 0.3557], ["N", 0.0, 0.8333, 0.3557], ["N", 1.0, 0.3333, 0.3557], ["H", 0.3333, 1.0, 0.3344], ["H", 0.1667, 0.1667, 0.3344], ["H", 0.3333, 0.5, 0.3344], ["H", 0.5, 0.8333, 0.3344], ["H", 0.6667, 0.6667, 0.3344], ["H", 0.6667, 0.1667, 0.3344], ["H", 0.8333, 0.5, 0.3344], ["H", 0.0, 0.8333, 0.3344], ["H", 1.0, 0.3333, 0.3344], ["Ga", 0.994, 0.5051, 0.003], ["Ga", 0.1677, 0.8333, 0.9996], ["Ga", 0.0067, 0.0028, 0.9989], ["Ga", 0.1638, 0.329, 0.9993], ["Ga", 0.324, 0.6568, 0.0007], ["Ga", 0.3368, 0.1598, 0.9986], ["Ga", 0.4997, 0.5051, 0.9992], ["Ga", 0.6695, 0.8288, 0.0009], ["Ga", 0.4974, 0.9958, 0.0046], ["Ga", 0.6668, 0.3389, 0.9987], ["Ga", 0.8339, 0.6654, 0.9966], ["Ga", 0.8335, 0.167, 0.0022], ["N", 0.1688, 0.6681, 0.0149], ["N", 0.3324, 0.9962, 0.0152], ["N", 0.1737, 0.1675, 0.0134], ["N", 0.3283, 0.4956, 0.0132], ["N", 0.4982, 0.8248, 0.0129], ["N", 0.4972, 0.3344, 0.0114], ["N", 0.668, 0.6655, 0.0138], ["N", 0.8353, 0.9996, 0.0131], ["N", 0.6648, 0.1683, 0.0132], ["N", 0.8256, 0.5008, 0.0149], ["N", 0.9999, 0.8323, 0.012], ["N", 0.9979, 0.3358, 0.013], ["Ga", 0.1676, 0.6679, 0.0549], ["Ga", 0.3317, 0.9996, 0.0551], ["Ga", 0.1682, 0.1668, 0.0538], ["Ga", 0.3327, 0.499, 0.054], ["Ga", 0.4996, 0.8308, 0.0545], ["Ga", 0.4993, 0.3335, 0.0531], ["Ga", 0.6675, 0.666, 0.054], ["Ga", 0.8344, 0.9995, 0.0542], ["Ga", 0.667, 0.1687, 0.0545], ["Ga", 0.8314, 0.5009, 0.0546], ["Ga", 0.9992, 0.8324, 0.0531], ["Ga", 0.0006, 0.3343, 0.0543], ["N", 0.0, 0.5, 0.0676], ["N", 0.1667, 0.8333, 0.0676], ["N", 0.0, 0.0, 0.0676], ["N", 0.1667, 0.3333, 0.0676], ["N", 0.3333, 0.6667, 0.0676], ["N", 0.3333, 0.1667, 0.0676], ["N", 0.5, 0.5, 0.0676], ["N", 0.6667, 0.8333, 0.0676], ["N", 0.5, 0.0, 0.0676], ["N", 0.6667, 0.3333, 0.0676], ["N", 0.8333, 0.6667, 0.0676], ["N", 0.8333, 0.1667, 0.0676], ["Ga", 0.0, 0.5, 0.1085], ["Ga", 0.1667, 0.8333, 0.1085], ["Ga", 0.0, 0.0, 0.1085], ["Ga", 0.1667, 0.3333, 0.1085], ["Ga", 0.3333, 0.6667, 0.1085], ["Ga", 0.3333, 0.1667, 0.1085], ["Ga", 0.5, 0.5, 0.1085], ["Ga", 0.6667, 0.8333, 0.1085], ["Ga", 0.5, 0.0, 0.1085], ["Ga", 0.6667, 0.3333, 0.1085], ["Ga", 0.8333, 0.6667, 0.1085], ["Ga", 0.8333, 0.1667, 0.1085], ["N", 0.1667, 0.6667, 0.1219], ["N", 0.3333, 1.0, 0.1219], ["N", 0.1667, 0.1667, 0.1219], ["N", 0.3333, 0.5, 0.1219], ["N", 0.5, 0.8333, 0.1219], ["N", 0.5, 0.3333, 0.1219], ["N", 0.6667, 0.6667, 0.1219], ["N", 0.8333, 1.0, 0.1219], ["N", 0.6667, 0.1667, 0.1219], ["N", 0.8333, 0.5, 0.1219], ["N", 0.0, 0.8333, 0.1219], ["N", 1.0, 0.3333, 0.1219], ["Ga", 0.1667, 0.6667, 0.1627], ["Ga", 0.3333, 1.0, 0.1627], ["Ga", 0.1667, 0.1667, 0.1627], ["Ga", 0.3333, 0.5, 0.1627], ["Ga", 0.5, 0.8333, 0.1627], ["Ga", 0.5, 0.3333, 0.1627], ["Ga", 0.6667, 0.6667, 0.1627], ["Ga", 0.8333, 1.0, 0.1627], ["Ga", 0.6667, 0.1667, 0.1627], ["Ga", 0.8333, 0.5, 0.1627], ["Ga", 0.0, 0.8333, 0.1627], ["Ga", 1.0, 0.3333, 0.1627], ["N", 0.0, 0.5, 0.1761], ["N", 0.1667, 0.8333, 0.1761], ["N", 0.0, 0.0, 0.1761], ["N", 0.1667, 0.3333, 0.1761], ["N", 0.3333, 0.6667, 0.1761], ["N", 0.3333, 0.1667, 0.1761], ["N", 0.5, 0.5, 0.1761], ["N", 0.6667, 0.8333, 0.1761], ["N", 0.5, 0.0, 0.1761], ["N", 0.6667, 0.3333, 0.1761], ["N", 0.8333, 0.6667, 0.1761], ["N", 0.8333, 0.1667, 0.1761], ["Ga", 0.0, 0.5, 0.217], ["Ga", 0.1667, 0.8333, 0.217], ["Ga", 0.0, 0.0, 0.217], ["Ga", 0.1667, 0.3333, 0.217], ["Ga", 0.3333, 0.6667, 0.217], ["Ga", 0.3333, 0.1667, 0.217], ["Ga", 0.5, 0.5, 0.217], ["Ga", 0.6667, 0.8333, 0.217], ["Ga", 0.5, 0.0, 0.217], ["Ga", 0.6667, 0.3333, 0.217], ["Ga", 0.8333, 0.6667, 0.217], ["Ga", 0.8333, 0.1667, 0.217], ["N", 0.1667, 0.6667, 0.2304], ["N", 0.3333, 1.0, 0.2304], ["N", 0.1667, 0.1667, 0.2304], ["N", 0.3333, 0.5, 0.2304], ["N", 0.5, 0.8333, 0.2304], ["N", 0.5, 0.3333, 0.2304], ["N", 0.6667, 0.6667, 0.2304], ["N", 0.8333, 1.0, 0.2304], ["N", 0.6667, 0.1667, 0.2304], ["N", 0.8333, 0.5, 0.2304], ["N", 0.0, 0.8333, 0.2304], ["N", 1.0, 0.3333, 0.2304], ["H", 0.3333, 1.0, 0.2517], ["H", 0.1667, 0.1667, 0.2517], ["H", 0.3333, 0.5, 0.2517], ["H", 0.5, 0.8333, 0.2517], ["H", 0.6667, 0.6667, 0.2517], ["H", 0.6667, 0.1667, 0.2517], ["H", 0.8333, 0.5, 0.2517], ["H", 0.0, 0.8333, 0.2517], ["H", 1.0, 0.3333, 0.2517], ["O", 0.3615, 0.232, 0.8836], ["Si", 0.5799, 0.9629, 0.6971], ["Si", 0.1361, 0.9547, 0.8014], ["Si", 0.1591, 0.5107, 0.6379], ["O", 0.7921, 0.5182, 0.9103], ["O", 0.1127, 0.2357, 0.7874], ["O", 0.0633, 0.6212, 0.9193], ["Si", 0.2567, 0.2432, 0.7996], ["Si", 0.5791, 0.6274, 0.6449], ["O", 0.2547, 0.2563, 0.656], ["O", 0.3891, 0.0392, 0.7521], ["O", 0.7622, 0.9489, 0.8845], ["O", 0.0781, 0.4914, 0.7341], ["O", 0.2145, 0.0442, 0.6838], ["Si", 0.0999, 0.0529, 0.8431], ["Si", 0.4883, 0.5562, 0.9312], ["B", 0.5473, 0.201, 0.694], ["O", 0.2562, 0.2045, 0.9303], ["O", 0.7902, 0.1353, 0.9633], ["B", 0.5524, 0.105, 0.914], ["Si", 0.9462, 0.5865, 0.8955], ["O", 0.1525, 0.3569, 0.6245], ["Si", 0.5494, 0.8732, 0.6432], ["O", 0.8415, 0.8341, 0.7102], ["O", 0.2092, 0.5477, 0.6702], ["O", 0.4951, 0.8219, 0.8796], ["N", 0.2078, 0.8374, 0.9603], ["O", 0.2254, 0.5995, 0.959], ["Si", 0.5673, 0.439, 0.7847], ["Si", 0.4105, 0.2612, 0.9151], ["O", 0.6452, 0.7171, 0.8562], ["Si", 0.8771, 0.996, 0.7168], ["O", 0.3382, 0.0865, 0.6359], ["Si", 0.6563, 0.0407, 0.7939], ["N", 0.9674, 0.1538, 0.9196], ["Si", 0.1059, 0.178, 0.9429], ["Si", 0.3271, 0.1671, 0.6643], ["O", 0.3228, 0.7278, 0.9199], ["N", 0.2439, 0.2225, 0.8351], ["O", 0.1603, 0.8601, 0.7214], ["O", 0.8498, 0.3403, 0.9274], ["O", 0.7108, 0.3521, 0.6246], ["O", 0.607, 0.3211, 0.7929], ["O", 0.0326, 0.1085, 0.7047], ["Si", 0.2303, 0.5037, 0.7403], ["N", 0.7628, 0.0355, 0.6992], ["O", 0.6355, 0.5671, 0.8078], ["Si", 0.1086, 0.7852, 0.8546], ["O", 0.2673, 0.857, 0.6708], ["O", 0.9797, 0.1818, 0.6618], ["O", 0.287, 0.6297, 0.621], ["Si", 0.3707, 0.6338, 0.6834], ["Si", 0.355, 0.9744, 0.948], ["Si", 0.1515, 0.5777, 0.7956], ["B", 0.9848, 0.5045, 0.7508], ["N", 0.6158, 0.7062, 0.9154], ["N", 0.0396, 0.0421, 0.8738], ["Si", 0.8436, 0.1935, 0.9281], ["O", 0.8128, 0.0672, 0.7988], ["O", 0.6959, 0.0175, 0.6486], ["B", 0.0011, 0.7619, 0.6408], ["N", 0.4085, 0.9833, 0.9136], ["Si", 0.5496, 0.1031, 0.7426], ["N", 0.2822, 0.5822, 0.7731], ["Si", 0.1174, 0.6678, 0.9504], ["N", 0.6673, 0.0731, 0.9193], ["O", 0.8187, 0.2822, 0.668], ["O", 0.3301, 0.5197, 0.9231], ["O", 0.4568, 0.6493, 0.818], ["O", 0.0543, 0.0709, 0.6224], ["O", 0.4496, 0.5645, 0.6673], ["Si", 0.3093, 0.9239, 0.6398], ["O", 0.6926, 0.3918, 0.9622], ["O", 0.8928, 0.7041, 0.6237], ["N", 0.5916, 0.766, 0.6255], ["O", 0.5317, 0.9577, 0.7288], ["O", 0.7165, 0.6831, 0.6645], ["O", 0.959, 0.4802, 0.8734], ["Si", 0.3976, 0.2921, 0.8525], ["O", 0.522, 0.2601, 0.8436], ["N", 0.9927, 0.773, 0.6716], ["O", 0.4664, 0.4606, 0.8517], ["O", 0.2453, 0.7931, 0.8711], ["Si", 0.3677, 0.8339, 0.8933], ["O", 0.9848, 0.5872, 0.9704], ["O", 0.1279, 0.8708, 0.773], ["O", 0.4974, 0.5779, 0.9648], ["Si", 0.224, 0.9743, 0.7473], ["O", 0.3985, 0.3771, 0.7876], ["O", 0.8538, 0.219, 0.6194], ["O", 0.9911, 0.7337, 0.8801], ["Si", 0.638, 0.268, 0.8221], ["O", 0.1966, 0.3419, 0.7358], ["Si", 0.7574, 0.786, 0.938], ["Si", 0.1519, 0.8782, 0.6882], ["Si", 0.9585, 0.4875, 0.8391], ["Si", 0.5538, 0.5989, 0.8329], ["O", 0.2701, 0.1066, 0.7915], ["Si", 0.8259, 0.7088, 0.6888], ["Si", 0.7198, 0.3772, 0.9298], ["O", 0.0702, 0.4622, 0.821], ["O", 0.1326, 0.31, 0.9621], ["Si", 0.1034, 0.2055, 0.6418], ["N", 0.6077, 0.2547, 0.7214], ["O", 0.7956, 0.7097, 0.9616], ["O", 0.4773, 0.2555, 0.6793], ["O", 0.5493, 0.503, 0.6235], ["N", 0.0061, 0.9926, 0.8097], ["O", 0.8505, 0.453, 0.7431], ["N", 0.0019, 0.4912, 0.6284], ["Si", 0.7093, 0.437, 0.7301], ["O", 0.0218, 0.6538, 0.8329], ["O", 0.7984, 0.3801, 0.8307], ["Si", 0.6275, 0.7948, 0.8833], ["O", 0.2099, 0.1102, 0.7402], ["O", 0.6598, 0.1321, 0.7672], ["O", 0.498, 0.9616, 0.9645], ["O", 0.1438, 0.8292, 0.6257], ["N", 0.9437, 0.0603, 0.7511], ["O", 0.7641, 0.559, 0.7057], ["N", 0.4444, 0.9216, 0.6247], ["O", 0.384, 0.1168, 0.9635], ["Si", 0.1071, 0.1719, 0.7347], ["Si", 0.9583, 0.0818, 0.7868], ["N", 0.1597, 0.9311, 0.8361], ["O", 0.5422, 0.0815, 0.6838], ["Si", 0.9212, 0.0085, 0.8963], ["O", 0.504, 0.4249, 0.9232], ["O", 0.0234, 0.5639, 0.7768], ["O", 0.6196, 0.1127, 0.8198], ["O", 0.8908, 0.8865, 0.92], ["O", 0.3454, 0.6014, 0.7168], ["Si", 0.8192, 0.1331, 0.6686], ["B", 0.2931, 0.6096, 0.9332], ["Si", 0.4037, 0.7199, 0.7954], ["N", 0.4871, 0.813, 0.6772], ["Si", 0.843, 0.3421, 0.6358], ["O", 0.5367, 0.8755, 0.7892], ["O", 0.0443, 0.0392, 0.9623], ["N", 0.5635, 0.2377, 0.9167], ["Si", 0.6464, 0.9936, 0.9503], ["O", 0.6849, 0.8721, 0.9592], ["O", 0.6248, 0.4802, 0.753], ["O", 0.2712, 0.7282, 0.8093]]}, "definitions": "The barrier for holes is the channel's valence edge less the insulator's, and that for electrons is the insulator's conduction edge less the channel's. By our own rule, the glass's valence edge passes over one filled level for every 20 anions, which in oxides usually puts it 0.2 to 0.7 eV under the highest, and with nitrogen can put it further. Its conduction edge passes over up to as many empty levels that are spread over fewer than ten atoms.", "run_times": ["r²SCAN and HSE06 on the channel's crystal (4 atoms): 11 s on 16 vCPUs (Intel Xeon).", "melt, quench and vibrations of the glass with PET-MAD, 6 runs (119 atoms): 2,211 to 2,917 s each on 4 vCPUs (AMD EPYC).", "r²SCAN relaxation of the glass in the DFT code, 6 runs (119 atoms): 170 to 788 s each on 16 vCPUs (Intel Xeon).", "levels of the glass in the DFT code, once with HSE06 and twice with dielectric-dependent PBE0, 6 runs (119 atoms): 222 to 330 s each on 16 vCPUs (AMD EPYC, Intel Xeon).", "melt and quench of the insulator on the channel with PET-MAD, 10 runs (312 atoms): 1,081 to 2,598 s each on 16 vCPUs (AMD EPYC, Intel Xeon).", "r²SCAN relaxation of the stack in the DFT code, 10 runs (402 atoms): 479 to 1,534 s each on 16 vCPUs (AMD EPYC, Intel Xeon)."]}